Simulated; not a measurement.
{"step": "Ir(acac)(CO)2* + O* → Ir(acac)(CO)* + CO2*", "abbreviations": {"acac": "acetylacetonate, C5H7O2"}, "face": "Ir(111)", "about": "Part of a network of reactions for the thermal atomic layer deposition of Ir on itself. The slab was cut from the crystal at rev-vdW-DF2's lattice (a = 3.859 Å), and is 11.1 Å thick, with its lowest 67% of atoms held. In rev-vdW-DF2's tests of this slab with Cl, CO and an adatom, a finer k-mesh than the energies' moved an energy of adsorption by up to 0.02 eV (1.0%), a wider cell (where the site was the same) by 0.05 eV (2.3%), and more held layers by 0.06 eV (2.9%), where the percentages are of those energies' mean size.", "method": "Plane-wave PAW DFT in our DFT code. rev-vdW-DF2 made the structures and vibrations, from starts that learned potentials proposed, and r²SCAN+rVV10, optB88-vdW and RPBE are single points on those structures. optB88-vdW is close kin to rev-vdW-DF2, so their agreement shows little, and RPBE has no dispersion, so it binds large fragments too weakly. A star marks what is adsorbed. Each fragment is alone in its cell on a clean face, where a film that grows is crowded and rough. Energies are electronic, with no zero-point energy unless they say so. The slab is Ir150, with its lowest 100 atoms held, in a cell of 1.61 nm² by 30 Å, with a dipole correction. Its k-mesh is 2×2 shifted for structures and 3×3 shifted for energies, which are extrapolated from a Gaussian smearing of 0.2 eV. Each energy had a search for lower electronic states. rev-vdW-DF2's also tested for a magnet, and the other methods have spin only where it found one. Wavenumbers are with the slab held still, so by the reduced mass the stretch of a bond to one of its atoms is too low, by up to about half where that atom is much the lighter. Reactants and products are each at their lowest found, and apart, from runs that aren't among those timed here. For a metal complex that any cycle doses, a whole silane, H2, O2, O3 and N2O, that is only among the forms in which it lands from the gas. Atoms count as bonded within 1.22 times the sum of their covalent radii plus 0.1 Å, and hollows of different stacking aren't told apart.", "search": "The learned potential PET-MAD began 18 scans and 40 guesses with the bonds half made, and refined the lowest, which it also tried at 24 other places. Another learned potential climbed from 32 copies of the lowest tops. DFT tried 2 of the lowest paths, and a lower one may exist. Moves between sites and conformers are taken to be faster than the step. One calculator jumped between all these structures, which is the likely cause of any warning on its trajectory's energy.", "known_errors": ["Against 15 barriers of small molecules on Ru, Rh, Ir and NiAl, derived from measurements (three are those of functionals that match molecular beams, one of them RPBE), the mean absolute error was 0.41 eV (46% of the mean size) in rev-vdW-DF2, 0.50 (55%) in r²SCAN+rVV10, 0.35 (39%) in optB88-vdW and 0.16 (18%) in RPBE. On average rev-vdW-DF2 put the 7 from the gas 0.56 eV (77%) too low, the 5 splittings on the surface 0.29 eV (31%) too low and the 3 recombinations 0.28 eV (22%) too high. In rev-vdW-DF2, 29 differences between them of over 0.2 eV (0.87 on average) were 58% off, and 86% had the right sign. So rev-vdW-DF2 missed our pass mark (0.2 eV and 25%, with differences under 50% off and 85% right in sign). RPBE met it. Trends between faces are barely tested. No measured case had a halogen, a precursor or a large ligand, or was on Mo or a silicide.", "In all 26 whole reactions that were checked against tabulated enthalpies (of metal halides, carbonyls and RuO₄), all four methods put the way from the gaseous precursor to the film too far uphill, by a mean 1.6 to 1.9 eV a molecule (47% to 57% of the mean size). Their spread doesn't show this error, and how it's shared among the steps is unknown.", "A random 162 steps were searched again on PET-MAD alone, about three times as hard and from another seed. In rev-vdW-DF2 its top was over 0.1 eV lower (about 14% of a typical barrier) in 24, and that much higher in 11. Only 10 of the lower ones were converged saddles that lead to the products, and those were at most 0.5 eV lower.", "As a test of the program alone, VASP made r²SCAN+rVV10 single points on the same structures for 1099 steps of smaller fragments without spin. Its barriers differed from our DFT code's by a mean 0.004 eV (0.6% of their mean size), and by at most 0.03."], "outcome": "The top is a saddle that was converged on DFT's forces, with a negative curvature along its mode. DFT relaxations from its two sides gave the structures before and after it. Those could stop at 0.05 eV/Å, so either may be a shelf and no true minimum. It's the highest point of a path of several stages, not all of which DFT followed.", "top_above_the_reactants_eV": {"r²SCAN+rVV10": 1.59, "optB88-vdW": 1.56, "RPBE": 2.08}, "reaction_energy_eV": {"rev-vdW-DF2": 0.73, "r²SCAN+rVV10": 0.92, "optB88-vdW": 0.68, "RPBE": 0.02, "range": "0.90 eV, 153% of their mean size (0.24 eV without RPBE)", "signs": "too near zero to tell"}, "rates": {"about": "By transition-state theory, at kT/h over the highest in free energy of the top and the two sides, with no tunnelling, diffusion or count of equivalent paths. Where two fragments meet, a constant is per site, and is to be multiplied by both coverages. The adsorbate's atoms vibrate harmonically on a rigid slab, with imaginary modes and those under 50 cm⁻¹ raised to that, which understates the entropy of what is loosely bound.", "°C": [200, 300, 400], "forward": {"rev-vdW-DF2_zero_point_change_to_the_top_eV": -0.05, "rev-vdW-DF2_prefactor_over_the_top_at_300_°C_per_s": "4.9e+11", "log10_rate_constant_per_s": {"rev-vdW-DF2": [-3.9, -1.2, 0.7], "r²SCAN+rVV10": [-4.7, -1.8, 0.2], "optB88-vdW": [-4.4, -1.6, 0.4], "RPBE": [-9.9, -6.1, -3.4], "range": [6.0, 4.9, 4.1], "range_without_RPBE": [0.8, 0.6, 0.5]}}, "backward": {"rev-vdW-DF2_zero_point_change_to_the_top_eV": -0.08, "rev-vdW-DF2_prefactor_over_the_top_at_300_°C_per_s": "1.0e+09", "log10_rate_constant_per_s": {"rev-vdW-DF2": [1.5, 2.8, 3.7], "r²SCAN+rVV10": [2.8, 3.9, 4.6], "optB88-vdW": [0.5, 1.9, 3.0], "RPBE": [-12.0, -8.4, -5.8], "range": [14.8, 12.3, 10.4], "range_without_RPBE": [2.3, 2.0, 1.6]}}}, "in_rev-vdW-DF2": {"apart": {"Ir(acac)(CO)2*": "Ir to 3 Ir; C to 1 Ir (×2)", "O*": "O to 3 Ir", "Ir(acac)(CO)*": "Ir to 3 Ir; C to 1 Ir", "CO2*": "no bond to the slab"}, "along_the_path": {"before": {"eV_against_the_top_on_the_structures_mesh": -1.18, "parting_Ir1–C18_Å": 2.06, "forming_C18–O20_Å": 3.42, "bonded": "Ir to 3 Ir; C to 1 Ir (×3); O to 3 Ir"}, "top": {"eV_against_the_top_on_the_structures_mesh": 0.0, "parting_Ir1–C18_Å": 2.1, "forming_C18–O20_Å": 1.78, "bonded": "Ir to 3 Ir; C to 1 Ir (×3); O to 2 Ir"}, "after": {"eV_against_the_top_on_the_structures_mesh": -0.13, "parting_Ir1–C18_Å": 2.17, "forming_C18–O20_Å": 1.43, "bonded": "Ir to 3 Ir; C to 1 Ir (×3); O to 2 Ir"}}, "at_the_top": {"bonds_to_the_slab_Å": {"Ir1–Ir(s)": [2.5, 2.73, 2.8], "C8–Ir(s)": [2.3], "C16–Ir(s)": [1.95], "C18–Ir(s)": [2.08], "O20–Ir(s)": [2.06, 2.12]}, "own_bonds_Å": {"C2–C6": 1.5, "Ir1–O7": 2.08, "C6–O7": 1.27, "C6–C8": 1.45, "C8–C10": 1.49, "C10–C11": 1.5, "Ir1–O15": 2.11, "C10–O15": 1.28, "Ir1–C16": 2.1, "C16–O17": 1.18, "Ir1–C18": 2.1, "C18–O19": 1.19, "C18–O20": 1.78}, "bader_charge_e": -0.67, "bader_charges_e": {"Ir1": 0.7, "C2": 0.01, "C6": 0.79, "O7": -1.05, "C8": -0.11, "C10": 0.77, "C11": 0.01, "O15": -1.05, "C16": 0.83, "O17": -1.06, "C18": 0.95, "O19": -1.08, "O20": -0.73}, "work_function_eV": {"clean": 5.75, "with_it": 5.21}, "d_band_centre_of_the_bonded_atoms_when_clean_eV": -2.13, "largest_move_of_a_slab_atom_Å": 0.33, "wavenumbers_cm-1": "337i 56 61 74 86 99 125 130 143 151 164 171 187 192 212 227 239 255 292 308 319 378 393 417 444 451 465 485 491 578 585 603 666 817 891 939 963 986 992 1004 1141 1203 1322 1337 1338 1388 1395 1417 1423 1436 1472 1711 1825 2919 2939 3003 3008 3024 3049 3053", "structure_Å": "Ir1 0.00 0.00 2.17; C2 -4.01 -0.93 3.53; H3 -4.09 -0.71 4.60; H4 -4.95 -0.64 3.04; H5 -3.83 -2.01 3.42; C6 -2.85 -0.16 2.97; O7 -1.70 -0.68 3.15; C8 -3.06 1.15 2.39; H9 -4.05 1.55 2.62; C10 -1.99 2.12 2.76; C11 -2.42 3.44 3.33; H12 -2.60 3.30 4.41; H13 -3.34 3.81 2.87; H14 -1.62 4.19 3.21; O15 -0.76 1.82 2.91; C16 1.97 0.71 2.28; O17 2.56 0.89 3.28; C18 0.31 -2.08 2.09; O19 0.82 -2.68 2.99; O20 -1.27 -2.79 1.64; Ir(s) 0.67 -1.63 0.09; Ir(s) -0.77 0.76 -0.08; Ir(s) 1.97 0.77 0.33; Ir(s) -3.45 0.76 0.16; Ir(s) -0.79 -4.01 0.06; Ir(s) -2.14 -1.71 0.04"}}, "notes": ["Whatever has over nine atoms other than H is in a wider cell than the rest. Each energy is taken against its own cell's clean slab."], "run_times": ["a search for a fragment's poses with the learned potential PET-MAD (169 atoms): 3,458 s on 16 vCPUs (AMD EPYC).", "a search for a step's saddles with the learned potential PET-MAD (170 atoms): 5,763 s on 16 vCPUs (AMD EPYC).", "rev-vdW-DF2 search for a saddle and its ends in our DFT code, with the learned potential PET-MAD choosing the steps, 2 runs (170 atoms): 2,319 to 4,422 s each on 16 vCPUs (AMD EPYC).", "rev-vdW-DF2 relaxation of a slab in our DFT code (150 atoms): 177 s on 16 vCPUs (AMD EPYC).", "a run of our DFT code that needed more memory, 2 runs (150 to 170 atoms): 260 to 415 s each on 16 vCPUs (AMD EPYC).", "rev-vdW-DF2 single point on a slab in our DFT code, with a search for lower electronic states, 2 runs (150 to 170 atoms): 962 to 1,272 s each on 32 vCPUs (AMD EPYC).", "r²SCAN+rVV10 single point on a slab in our DFT code, with a search for lower electronic states, 2 runs (150 to 170 atoms): 475 to 1,360 s each on 16 vCPUs (AMD EPYC).", "optB88-vdW single point on a slab in our DFT code, with a search for lower electronic states, 2 runs (150 to 170 atoms): 189 to 362 s each on 16 vCPUs (AMD EPYC).", "RPBE single point on a slab in our DFT code, with a search for lower electronic states, 2 runs (150 to 170 atoms): 123 to 257 s each on 16 vCPUs (AMD EPYC).", "rev-vdW-DF2 single point on a slab in our DFT code, with a search for lower electronic states (150 atoms): 111 s on 16 vCPUs (AMD EPYC).", "searches for saddles and their ends with a learned potential, and not DFT (170 atoms): 16 s on one shared H100.", "rev-vdW-DF2 force constants of an adsorbate by finite differences in our DFT code, 4 runs (170 atoms): 2,699 to 2,968 s each on 16 vCPUs (AMD EPYC)."]}